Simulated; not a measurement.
{"material": "amorphous Ge₂₈Te₄₅S₁₇Se₁₀", "nominal_atomic_percent": {"Ge": 28.0, "S": 17.0, "Se": 10.0, "Te": 45.0}, "how_its_cells_were_made": "A learned potential (a NEP) cooled 6 melts of about 100 atoms (starting temperature 1200 K) at 0.7 K/ps, under 0.3 GPa, and another, PET-MAD, annealed them. VASP, in r²SCAN+rVV10 without spin, then relaxed each glass's atoms and volume at 0 K. The melts were cooled under a load, which was chosen to bring six trial glasses near their measured densities. So fast a quench leaves more disorder than a real glass has, and the composition may really crystallise or unmix.", "cell": "Number 1 of 6. One cell's values scatter about the glass's.", "atoms_in_the_cell": {"Ge": 28, "S": 17, "Se": 10, "Te": 45}, "structure": {"method": "A learned potential's quench, last relaxed in r²SCAN+rVV10 by our DFT code.", "cubic_cell_side_angstrom": 14.647, "positions_angstrom": {"Ge": [[9.39, 1.51, 1.84], [12.24, 3.06, 4.55], [14.43, 12.02, 11.22], [12.81, 12.77, 5.48], [2.25, 4.16, 2.53], [4.49, 4.55, 13.78], [3.44, 2.37, 14.26], [8.7, 2.11, 4.13], [13.69, 4.43, 10.24], [13.44, 13.49, 13.85], [3.87, 6.02, 2.41], [3.1, 12.61, 10.22], [10.18, 2.85, 13.41], [8.39, 9.26, 14.09], [13.89, 7.3, 12.16], [11.72, 4.07, 8.01], [8.12, 8.38, 6.2], [11.78, 1.21, 1.28], [9.63, 5.46, 3.83], [6.2, 1.1, 8.87], [1.52, 6.58, 0.11], [4.74, 9.31, 9.2], [10.68, 7.77, 1.62], [11.37, 8.35, 5.13], [5.88, 11.19, 12.31], [10.48, 6.49, 13.06], [1.67, 6.86, 8.63], [11.03, 13.36, 11.42]], "S": [[12.26, 2.52, 14.17], [1.93, 12.31, 12.08], [8.79, 7.07, 2.56], [13.3, 14.3, 11.75], [8.36, 7.16, 13.26], [12.33, 5.89, 9.19], [11.65, 13.73, 0.51], [11.28, 4.29, 2.92], [11.53, 6.15, 0.33], [10.3, 6.44, 5.75], [7.84, 4.18, 4.19], [9.74, 9.85, 5.27], [10.22, 4.54, 11.94], [2.71, 7.75, 1.58], [10.23, 9.7, 0.64], [0.02, 8.1, 14.13], [3.03, 2.17, 1.82]], "Se": [[13.86, 4.97, 12.53], [13.53, 11.22, 13.42], [5.42, 12.87, 10.69], [11.66, 8.15, 11.84], [13.26, 4.42, 6.17], [5.69, 5.35, 1.03], [2.83, 5.99, 12.85], [12.51, 8.17, 3.06], [8.62, 3.29, 0.49], [0.37, 4.82, 1.27]], "Te": [[8.5, 11.11, 12.29], [8.64, 12.95, 5.36], [14.48, 10.86, 4.74], [9.17, 0.65, 12.3], [2.99, 13.26, 2.88], [10.53, 1.68, 5.93], [4.77, 3.37, 4.96], [8.01, 6.04, 9.42], [4.61, 2.37, 10.77], [0.64, 11.73, 2.27], [1.27, 1.81, 12.96], [1.99, 3.47, 5.03], [4.87, 3.24, 7.88], [6.87, 0.57, 5.15], [10.87, 13.15, 3.74], [1.39, 4.34, 9.19], [4.96, 8.85, 11.73], [13.78, 1.62, 2.95], [4.3, 6.83, 8.56], [13.13, 8.77, 7.07], [8.66, 2.19, 9.8], [5.91, 0.55, 1.99], [9.2, 8.44, 8.81], [0.79, 14.63, 0.38], [10.39, 14.03, 8.86], [9.05, 4.15, 7.56], [5.25, 11.75, 0.14], [14.33, 0.21, 6.09], [2.67, 10.7, 8.43], [2.88, 13.62, 5.52], [8.23, 13.9, 1.28], [0.73, 8.59, 10.38], [0.04, 13.38, 8.48], [5.46, 12.35, 6.41], [12.54, 2.18, 9.63], [6.37, 4.11, 12.03], [0.77, 7.43, 6.19], [11.99, 11.9, 7.88], [7.02, 10.31, 8.08], [5.2, 0.5, 13.88], [4.61, 6.75, 4.78], [3.67, 9.35, 4.65], [5.98, 10.86, 4.15], [2.57, 0.14, 8.91], [6.05, 9.15, 0.64]]}}, "density": {"method": "The volume that VASP's r²SCAN+rVV10 gave after the learned potential's quench.", "known_error": "It was about 4% under the measured density in 32 chalcogenide glasses and films.", "g_per_cm3": 4.81}, "thermal_conductivity": {"method": "Calculated by the harmonic theory of Allen and Feldman, in r²SCAN+rVV10 without spin, by our plane-wave PAW DFT code. That relaxed the cell's atoms again at its volume, to 0.003 eV/Å, and found its force constants by perturbation theory, at 300 eV and Γ. They were interpolated to 4×4×4 wavevectors, with the long-ranged forces of the Born charges. A mode's diffusivity sums its couplings to the others by the heat flux, and we gave that sum's delta function a Gaussian's standard deviation of 0.37 meV, which is four spacings of the lower half of the modes. The modes have Bose–Einstein statistics, and the structure is frozen at every temperature. Anharmonicity, the long free paths of sound waves, any electrons' heat and a film's interfaces are left out.", "known_error": "It usually reads low, and it failed its check on changes. For about 35 chalcogenide glasses and films at room temperature, it gave a median of about 0.75 of the measured value, and 0.6 to 1.15 for eight in ten. Most bulk selenides read about 0.7, as did Ge₂Sb₂Te₅, the best-measured film, while one laboratory's films and two Te-rich glasses mostly read high. It followed the changes among bulk Ge–Ga–Se glasses, but among like tellurides it did worse than assuming none. Other temperatures are unchecked, and many such glasses soften or crystallise below 600 K.", "at_300_k_w_per_m_k": 0.129, "along_x_y_and_z_at_300_k_w_per_m_k": [0.129, 0.11, 0.149], "by_temperature_w_per_m_k": {"100 K": 0.119, "150 K": 0.125, "200 K": 0.127, "250 K": 0.128, "300 K": 0.129, "400 K": 0.13, "500 K": 0.13, "600 K": 0.13}}, "dielectric_response": {"method": "Perturbation theory in r²SCAN+rVV10 by our DFT code, on one shifted k-point, with the ions' part from the harmonic modes at Γ. One soft mode can dominate that part in a cell.", "known_error": "These weren't checked against measurements, and defect levels in a quenched cell's gap can inflate them. In 99 chalcogenide cells the electronic constant was a median 6% above that of a method in VASP, and the static one 9%. In this cell, the program warned that the k-points may be too few for this response.", "electronic_dielectric_constant": 11.3, "static_dielectric_constant": 19.7, "mean_born_charges_e": {"Ge": 2.35, "S": -1.93, "Se": -1.62, "Te": -0.37}}, "run_times": ["r²SCAN+rVV10 relaxation, perturbation theory with a field and Allen–Feldman sums in our DFT code (100 atoms): 740 s on 16 vCPUs (AMD EPYC)."]}